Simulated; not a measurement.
{"formula": "CrMo2Te2Se4", "space_group": "Pc", "property": "orbital make-up of the electronic states", "method": {"name": "r²SCAN+rVV10, with Löwdin's projections of the states", "program": "our DFT code", "known_error": "In our tests on 61 crystals, our DFT code and VASP agreed within 0.05 eV on a centre and 1 point on a share nine times in ten, but another choice of orbitals often changes a share by 10 to 60% of itself, and typically moves a centre by 0.1 eV, or by 0.3 for an early metal's d and 0.7 for a metal's p."}, "notes": ["Our DFT code projects the states on free atoms' orbitals, made orthogonal by Löwdin's method, and our own script averages over energy, so counts and shares are approximate.", "A shell's centre is the mean energy of the middle 80% of its filled states, over all its element's atoms, and its marks are the means around their 10% and 90% points. Its count includes its share of the bonds, so a formally empty shell has one too.", "Energies are from the Fermi level, and states are counted down to −17 eV. A shell may have gaps between its marks, so its centre is a mean and needn't be a level. Weight in a distant band can pull a mark far out, and the centre too.", "Densities of states are of both spins, and are converged to about 5%, except beside narrow peaks and in dips. Those at the Fermi level are averaged over about 0.1 eV, so beside a steep edge they take in its tail.", "The rest of the states lies in shells that aren't named, such as most elements' outer s, or in no orbital, as between the atoms. Most metals' empty p shells aren't projected on, so their neighbours' counts and shares take in part of that weight.", "These states are calculated without spin–orbit coupling, which would split Se 4p and Te 5p.", "The remaining notes are on the crystal's structure and ground state.", "r²SCAN+rVV10 can give a metal moments that are too large, or that the real one lacks, and can choose the wrong order."], "caution": "The crystal's structure or ground state is in some doubt; see the notes after the results.", "values": {"filled_shells": {"Cr 3d": {"electrons_per_atom": 5.1, "centre_eV": -2.08, "lower_mark_eV": -4.9, "upper_mark_eV": -0.8}, "Mo 4d": {"electrons_per_atom": 5.2, "centre_eV": -3.33, "lower_mark_eV": null, "upper_mark_eV": -1.2}, "Te 5s": {"electrons_per_atom": 1.8, "centre_eV": -11.46, "lower_mark_eV": -13.0, "upper_mark_eV": -6.6}, "Te 5p": {"electrons_per_atom": 4.2, "centre_eV": -3.23, "lower_mark_eV": -6.0, "upper_mark_eV": -0.9}, "Se 4p": {"electrons_per_atom": 4.2, "centre_eV": -3.87, "lower_mark_eV": -6.0, "upper_mark_eV": -1.8}}, "states_at_the_fermi_level_per_eV_per_atom": 0.06, "mean_states_per_eV_per_atom_in_ranges_from_the_fermi_level": {"−1.5 to 0 eV": 0.49, "−0.3 to 0 eV": 0.074, "0 to 0.3 eV": 0.052, "0 to 1.5 eV": 0.53}, "shares_at_the_fermi_level_percent": {"Te 5p": 67, "Cr 3d": 26, "Mo 4d": 1, "Te 5s": 1, "the rest": 5}, "states_at_the_fermi_level_per_eV_per_atom_of_its_element": {"Cr 3d": 0.14, "Mo 4d": 0.002, "Te 5s": 0.002, "Te 5p": 0.18, "Se 4p": 0.0}}, "structure": {"cell": {"a": 20.439, "b": 3.38, "c": 5.821, "beta": 95.53}, "sites": [["Cr", "2a", 0, 0.2429, 0], ["Mo", "2a", 0.3399, 0.2501, 0.4462], ["Mo", "2a", 0.6587, 0.25, 0.2197], ["Te", "2a", 0.0908, 0.2503, 0.3654], ["Te", "2a", 0.9093, 0.2501, 0.3039], ["Se", "2a", 0.2594, 0.25, 0.0853], ["Se", "2a", 0.4203, 0.25, 0.1397], ["Se", "2a", 0.5783, 0.25, 0.5262], ["Se", "2a", 0.7391, 0.2499, 0.5806]], "relaxed_in": "r²SCAN+rVV10", "starting_structure": "a calculated one from the Alexandria database"}, "ground_state": {"method": "r²SCAN+rVV10", "program": "our DFT code", "energy_above_hull_meV_per_atom": 78, "magnetic_order": "antiferromagnetic"}, "notes_on_the_results": {"notes": ["Part of Mo 4d lies far down, among the s bands, which pull its lower mark down to −7.7 eV, so that isn't given as a value.", "Within 1.5 eV of the Fermi level the density of states, per eV and atom and averaged over about 0.1 eV, is highest (1.25) at the lower end of that range. Within 1.5 eV of the Fermi level it is lowest (0.045) at +0.05 eV.", "The remaining notes are on the crystal's structure and ground state.", "The crystal's structure is within 0.1 Å of space group R3m.", "The crystal's relaxation began in space group P3m1 with 9 atoms in the primitive cell, and didn't keep that symmetry.", "The ground state's bands, in r²SCAN+rVV10, touch or overlap only slightly, and that functional can close a real gap."]}, "run_times": {"this_property": ["Our DFT code, r²SCAN+rVV10 single point with density of states (36 atoms, 108 k-points, 480-point k-mesh for the density of states, spin-polarised): 22 min on 16 vCPUs (AMD EPYC)."]}}